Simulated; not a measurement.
{"formula": "Cs2CoAuI6", "space_group": "Fmmm", "property": "relaxed structure and formation energy", "method": {"name": "r²SCAN+U+rVV10 (U = 2.3 eV on Co)", "program": "our DFT code", "known_error": "On oxides and halides with a U in our tests, it missed measured formation enthalpies by 0.03 eV per atom and volumes by 2% on average. Its competing phases and elements may have used any of our builds. Put on one zero, their energies agreed within 0.13 meV per atom in nine of ten, but about one magnetic run in fifty ended in another state."}, "notes": ["A learned potential took the relaxation's first steps, and DFT finished it. No distortion of lower symmetry was looked for, except any that an order of spins or orbitals brings, so the crystal may be unstable against one.", "The values with spin–orbit coupling rest on a further run, with no atom moved and the spins started along c. All the others leave it out. In our tests on six compounds, our DFT code and VASP differed by 0.01 eV per atom on average in the coupling's effect on the formation energy.", "The hull is built from a list of measured and predicted phases of these elements, in the same method. Most of those were relaxed by a learned potential and then loosely by DFT, which in a few left the potential's cell as it was.", "The energies of the metals with a U, and of O₂, F₂ and Cl₂, each have a shift that is fitted to measured formation enthalpies.", "A label such as I1 counts that element's sites, in the structure's order.", "The formation energy is relative to bcc Cs, Co's fitted energy, fcc Au and solid I₂.", "Our list of phases has no other structure of this formula, so none was compared.", "Its gap is called direct or indirect in the zone of the magnetic cell, which is twice as large as the crystal's primitive cell and folds its bands.", "In our tests on five chlorides and bromides, the gap in r²SCAN with a U was up to 1.5 eV too narrow.", "r²SCAN+U+rVV10 can choose the wrong magnetic order, or give one to a crystal that really has none.", "With a U, an order of the d orbitals can distort a crystal far more than it really does."], "caution": "Some of these results are doubtful; see the notes after them.", "values": {"formation_energy_eV_per_atom": -0.794, "energy_above_hull_meV_per_atom": 74, "band_gap_eV": 0.22, "gap_is_direct": false, "least_direct_gap_eV": 0.23, "density_g_per_cm3": 5.44, "volume_Å3_per_atom": 39.13, "magnetic_order": "antiferromagnetic", "kind_of_order_is_decided_in_this_method": false, "net_moment_μB_per_formula_unit": 0.0, "formation_energy_with_spin_orbit_eV_per_atom": -0.779, "band_gap_with_spin_orbit_eV": 0.18, "dimensions_of_bonding": 3, "is_polar": false, "nearest_neighbours_Å": {"Co–I": 2.6, "Au–I": 2.66, "Cs–I": 4.08}, "neighbours": {"Cs": "12 I (4 at 4.08, 4 at 4.11 and 4 at 4.16 Å) [CsI₁₂ cuboctahedron]", "Co": "6 I (2 at 2.60, 2 at 2.79 and 2 at 3.17 Å) [CoI₆ octahedron, uneven bonds]", "Au": "6 I (2 at 2.66, 2 at 2.86 and 2 at 3.34 Å)", "I1": "1 Co at 2.79 Å, 1 Au at 2.86 Å (Co–I–Au 180°) and 4 Cs at 4.16 Å", "I2": "1 Au at 2.66 Å, 1 Co at 3.17 Å (Au–I–Co 180°) and 4 Cs at 4.11 Å", "I3": "1 Co at 2.60 Å, 1 Au at 3.34 Å (Co–I–Au 180°) and 4 Cs at 4.08 Å"}, "lowest_mixture_of_other_formulas": [{"formula": "CsAuI3", "space_group": "I4/mmm", "share_of_atoms": 0.5, "formation_energy_eV_per_atom": -0.82, "structure_is_from": "the Materials Project"}, {"formula": "Cs2CoI4", "space_group": "P2_1/m", "share_of_atoms": 0.35, "formation_energy_eV_per_atom": -1.188, "structure_is_by_analogy": true}, {"formula": "CoI2", "space_group": "P-3m1", "share_of_atoms": 0.15, "formation_energy_eV_per_atom": -0.276, "structure_is_from": "the Materials Project"}], "energy_above_that_mixture_meV_per_atom": 74}, "structure": {"cell": {"a": 11.3, "b": 11.66, "c": 11.88}, "sites": [["Cs", "8f", 0.25, 0.25, 0.25], ["Co", "4a", 0, 0, 0], ["Au", "4b", 0, 0, 0.5], ["I", "8g", 0.247, 0, 0], ["I", "8h", 0, 0.2715, 0], ["I", "8i", 0, 0, 0.2187]], "relaxed_in": "r²SCAN+U+rVV10 (U = 2.3 eV on Co)", "before_relaxation": {"source": "a calculated one from the Alexandria database", "space_group": "I4/mmm", "cell": {"a": 8.417, "c": 12.425}, "sites": [["Cs", "4d", 0, 0.5, 0.25], ["Co", "2a", 0, 0, 0], ["Au", "2b", 0, 0, 0.5], ["I", "4e", 0, 0, 0.2891], ["I", "8h", 0.2153, 0.2153, 0]]}}, "notes_on_the_results": {"notes": ["The crystal's relaxation began in space group I4/mmm with 10 atoms in the primitive cell, and didn't keep that symmetry.", "Through its 6 I, Co shares corners with 6 Au. Through its 6 I, Au shares corners with 6 Co. That count leaves out Cs.", "The magnetic order is undecided, since the orders that were compared may have ended in different structures or states.", "Against the structure on which the magnetic orders were first compared, the lowest one's relaxation strains the crystal by up to 2.9% and shifts atoms by up to 0.21 Å.", "Occupations of the d shells' natural orbitals, out of 1 for each spin, with U = 2.3 eV on Co: Co, majority 1.00 × 3, 0.99, 0.96 and minority 0.99, 0.98, 0.44, 0.06, 0.03.", "The electrons with a U may settle in several states, and this is the lowest that a search found in this cell. The orbitals with a U have less symmetry than the starting structure, and the atoms were free to follow.", "Spin–orbit coupling changes the gap by at most a third, and on average narrows the direct gaps by under a third of the least one, so the bands are taken not to be inverted by it. Its band edges weren't searched for again with spin–orbit coupling, so its gap with that may be too wide."]}, "run_times": {"relaxation_and_ground_state": ["The learned potential PET-OMat, first guess at the structure, which DFT may not use (10 atoms): 9 s on 4 vCPUs (AMD EPYC).", "Our DFT code, r²SCAN+U+rVV10 single point, 11 runs: from 7 s (10 atoms, 48 k-points, light settings) to 14 s (10 atoms, 3×3×3 k-mesh, spin-polarised) on 4 vCPUs (AMD EPYC), summing to 2.1 min.", "Our DFT code, r²SCAN+U+rVV10 single point, 15 runs (spin-polarised): from 6 s (10 atoms, 60 k-points, light settings) to 56 s (20 atoms, 24 k-points, light settings) on 16 vCPUs, summing to 4.9 min.", "Our DFT code, r²SCAN+U+rVV10 search for the lowest filling of the orbitals, 3 runs (spin-polarised, light settings): from 31 s (20 atoms, 4 k-points) to 1.9 min (10 atoms, 2×2×2 k-mesh) on 4 vCPUs (AMD EPYC), summing to 4.0 min.", "Our DFT code, r²SCAN+U+rVV10 relaxation, 8 runs (spin-polarised): from 18 s (10 atoms, 75 k-points, 7 steps) to 86 s (20 atoms, 108 k-points, 10 steps) on 16 vCPUs, summing to 5.6 min.", "Our DFT code, r²SCAN+U+rVV10 single point (10 atoms, 3×3×3 k-mesh, spin-polarised): 61 s on 4 vCPUs (AMD EPYC).", "Our DFT code, r²SCAN+U+rVV10 single point with band energies, 4 runs (20 atoms, spin-polarised): from 32 s (18 k-points, bands at 10 k-points) to 1.9 min (108 k-points, bands at 78 k-points) on 16 vCPUs, summing to 3.9 min.", "Our DFT code, r²SCAN+U+rVV10+SOC single point with band energies (20 atoms, 18 k-points, bands at 10 k-points): 92 s on 16 vCPUs (Intel Xeon).", "Together these used 4.7 vCPU-hours."]}}